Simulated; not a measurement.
{"formula": "BaBe2MnCl8", "space_group": "R-3", "property": "band gap", "method": {"name": "HSE06, without phonons or spin–orbit coupling", "program": "dft"}, "notes": ["The least direct gap is taken within one spin.", "Excitations within a partly filled d shell can absorb light far below this gap.", "Coordinates of k are in the reciprocal axes of the conventional cell.", "The remaining notes are on the crystal's structure and ground state.", "r²SCAN+U can choose the wrong magnetic order, or give one to a crystal that really has none."], "caution": "The crystal's structure or ground state is in some doubt; see the notes after the results.", "values": {"band_gap_eV": 5.6, "gap_type": "between opposite spins", "valence_top_at": "zone-boundary point k = (0.5, 0, 0.5)", "conduction_bottom_at": "zone-boundary point k = (0, 0.5, 1)", "least_direct_gap_eV": 6.01, "least_direct_gap_at": "zone-boundary point k = (0, 0.5, 1)", "sizes_of_the_largest_moments_within_atomic_spheres_μB": {"Mn": 4.53}}, "structure": {"cell": {"a": 5.992, "c": 25.83}, "sites": [["Ba", "3a", 0, 0, 0], ["Be", "6c", 0, 0, 0.2481], ["Mn", "3b", 0, 0, 0.5], ["Cl", "6c", 0, 0, 0.3262], ["Cl", "18f", 0.0068, 0.3269, 0.7746]], "relaxed_in": "r²SCAN+U (U = 1.7 eV on Mn)", "starting_structure": "a calculated one from the Alexandria database"}, "ground_state": {"method": "r²SCAN+U", "program": "dft", "energy_above_hull_meV_per_atom": 24, "band_gap_eV": 4.72, "magnetic_order": "ferromagnetic", "kind_of_order_is_decided_in_this_method": false}, "notes_on_the_results": {"notes": ["The valence top is in the majority spin, and the conduction bottom in the other.", "The remaining notes are on the crystal's structure and ground state.", "The magnetic order is undecided, since the lowest states are too close to rank with confidence.", "The gap depends on the order: in r²SCAN+U and on the same k-points, another state, with opposed spins and no net moment, has a gap that is 0.14 eV wider."], "on_the_method": {"known_error": "We have no test on such salts of divalent manganese, and in our tests on ten ionic halides without moments, to which it gave 4 to 6 eV, HSE06 was 1.1 to 2.6 eV narrower than the measured band gap."}}, "run_times": {"this_property": ["HSE06 single point with band energies (12 atoms, 25 k-points, bands at 3 k-points, spin-polarised): 51 s on 16 vCPUs (Intel Xeon)."]}}